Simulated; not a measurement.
{"formula": "CaCo2As2", "space_group": "P4/nmm", "property": "plasma frequency and Fermi velocity", "method": {"name": "r²SCAN", "program": "The DFT code and BoltzTraP2 26.3.1", "known_error": "In our tests on 28 metals, its plasma frequencies missed the measured ones by 13% in the median and were mostly too high, most of all in the magnets Fe and FeSn, at 1.7 and 2.6 times the measured."}, "notes": ["BoltzTraP2 interpolated the bands from 5280 irreducible k-points. The sums over the Fermi surface are at 300 K, without spin–orbit coupling, averaged over magnetic domains. The plasma frequency is Drude's, unscreened. All electrons are taken to have one mean free path λ, which isn't calculated. Correlations that make electrons heavier are left out.", "These are the figures of the magnetic order that is given, and can change much with that order.", "The remaining notes are on the crystal's structure and ground state.", "r²SCAN puts the magnetic metals Cr, Fe and Co too low in energy beside many of their compounds, so one that has been made can seem unstable, most of all where that element is among its competing phases.", "r²SCAN can give a metal moments that are too large, or that the real one lacks, and can choose the wrong order."], "caution": "The crystal's structure or ground state is in some doubt; see the notes after the results.", "values": {"plasma_frequency_eV": 2.94, "rms_fermi_velocity_1e5_m_per_s": 3.42, "resistivity_times_mean_free_path_1e-16_ohm_m2": 22.4, "lowest_plasma_frequency_eV": 1.88, "highest_plasma_frequency_eV": 3.35, "resistivity_times_mean_free_path_along_best_axis_1e-16_ohm_m2": 18.0, "resistivity_times_mean_free_path_along_worst_axis_1e-16_ohm_m2": 43.8}, "measured": ["Measured on CaCo2As2 (I4/mmm): plasma energy 3.22 eV (single crystal, in the basal plane, 300 K, ab-plane reflectance)."], "structure": {"origin_choice": 2, "cell": {"a": 4.098, "c": 9.597}, "sites": [["Ca", "2c", 0.25, 0.25, 0.257], ["Co", "2a", 0.75, 0.25, 0], ["Co", "2c", 0.25, 0.25, 0.6136], ["As", "2b", 0.75, 0.25, 0.5], ["As", "2c", 0.25, 0.25, 0.8587]], "relaxed_in": "r²SCAN", "starting_structure": "a calculated one from the Open Quantum Materials Database"}, "ground_state": {"method": "r²SCAN", "program": "dft", "energy_above_hull_meV_per_atom": 63, "magnetic_order": "antiferromagnetic"}, "notes_on_the_results": {"notes": ["The plasma frequency is 3.35 eV in the ab plane and 1.88 along c, with a root mean square of 2.94. On their own k-mesh, these sums have 0.46 states per eV and atom at the Fermi level.", "The resistivity times λ is 18.0 × 10⁻¹⁶ Ω m² in the ab plane and 43.8 along c, with a harmonic mean of 22.4.", "The remaining notes are on the crystal's structure and ground state.", "Another structure of this formula, one from the Materials Project in space group I4/mmm, lies 62 meV per atom below the crystal.", "In its magnetic order, a distortion strains the crystal by up to 0.4%, which is averaged out in the structure that is given."]}, "run_times": {"this_property": ["r²SCAN single point with band energies, 28 runs (20 atoms, 288 k-points, spin-polarised): from 47 s (bands at 50 k-points) to 7.6 min (bands at 320 k-points) on 16 vCPUs, summing to 56 min.", "BoltzTraP2, band interpolation and Boltzmann transport, 5 runs (20 atoms, 18 bands): from 4 s (50 irreducible k-points) to 33 s (1,980 irreducible k-points) on 4 vCPUs, summing to 52 s.", "BoltzTraP2, band interpolation and Boltzmann transport (20 atoms, 18 bands, 5,280 irreducible k-points): 98 s on 32 vCPUs (AMD EPYC).", "Together these used 16 vCPU-hours."]}}